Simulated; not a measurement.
{"formula": "Ni2ZrSi", "space_group": "P6_3/mmc", "property": "plasma frequency and Fermi velocity", "method": {"name": "r²SCAN", "program": "The DFT code and BoltzTraP2 26.3.1", "known_error": "In our tests on 28 metals, its plasma frequencies missed the measured ones by 13% in the median and were mostly too high, most of all in the magnets Fe and FeSn, at 1.7 and 2.6 times the measured."}, "notes": ["BoltzTraP2 interpolated the bands from 392 irreducible k-points. The sums over the Fermi surface are at 300 K, without spin–orbit coupling. The plasma frequency is Drude's, unscreened. All electrons are taken to have one mean free path λ, which isn't calculated. Correlations that make electrons heavier are left out.", "These are the figures of the magnetic order that is given, and can change much with that order."], "caution": "The crystal's structure or ground state is in some doubt; see the notes after the results.", "values": {"plasma_frequency_eV": 3.49, "rms_fermi_velocity_1e5_m_per_s": 3.21, "resistivity_times_mean_free_path_1e-16_ohm_m2": 16.0, "lowest_plasma_frequency_eV": 2.06, "highest_plasma_frequency_eV": 4.02, "resistivity_times_mean_free_path_along_best_axis_1e-16_ohm_m2": 13.1, "resistivity_times_mean_free_path_along_worst_axis_1e-16_ohm_m2": 29.3, "spin_polarisation_of_current_percent": 18}, "structure": {"cell": {"a": 3.948, "c": 8.135}, "sites": [["Ni", "4f", "1/3", "2/3", 0.58], ["Zr", "2c", "1/3", "2/3", 0.25], ["Si", "2a", 0, 0, 0]], "relaxed_in": "r²SCAN", "starting_structure": "a calculated one from the Alexandria database"}, "ground_state": {"method": "r²SCAN", "program": "dft", "energy_above_hull_meV_per_atom": 44, "magnetic_order": "ferromagnetic", "kind_of_order_is_decided_in_this_method": false}, "notes_on_the_results": {"notes": ["The plasma frequency is 4.02 eV in the ab plane and 2.06 along c, with a root mean square of 3.49.", "The resistivity times λ is 13.1 × 10⁻¹⁶ Ω m² in the ab plane and 29.3 along c, with a harmonic mean of 16.0.", "The mean plasma frequency is 2.68 eV for the majority spin and 2.24 eV for the minority spin, which add in squares. In these sums the two spins have 0.44 and 0.18 states per eV and atom, with root-mean-square velocities of 2.91 and 3.87 × 10⁵ m/s. With one relaxation time, the current's spin polarisation is 18%, in favour of the majority spin.", "The remaining notes are on the crystal's structure and ground state.", "The magnetic order is undecided, since the lowest states are too close to rank with confidence. DFT often gives a metal weak moments that the real one lacks, so this one's may not be real."]}, "run_times": {"this_property": ["r²SCAN single point with band energies, 5 runs (8 atoms, 1,014 k-points, spin-polarised): from 12 s (bands at 76 k-points) to 16 s (bands at 320 k-points) on 16 vCPUs (AMD EPYC), summing to 73 s.", "BoltzTraP2, band interpolation and Boltzmann transport, 3 runs (8 atoms, 12 bands): from 9 s (76 irreducible k-points) to 12 s (392 irreducible k-points) on 4 vCPUs (AMD EPYC), summing to 30 s.", "Together these used 21 vCPU-minutes."]}}